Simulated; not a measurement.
{"material": "amorphous Zr₀.₇Hf₀.₃O₁.₂₂N₀.₅₂ on 4H-SiC", "family": "amorphous insulators on GaN and silicon carbide", "design": {"channel": "4H-SiC", "host": "Zr", "guest": "Hf", "share": 0.3, "nitrogen": 0.3}, "what": "one periodic stack of amorphous Zr₀.₇Hf₀.₃O₁.₂₂N₀.₅₂ and 4H-SiC(0001), with two interfaces", "formula": "Hf11Zr25C120H24N22O51Si120", "method": "Quenched from the melt with the learned potential PET-MAD, and partly relaxed in r²SCAN with the channel's inner planes held. The barriers use this stack's line-up, HSE06 edges for the channel, and dielectric-dependent PBE0 edges for the vibrating glass. The channel is two mirrored halves, whose backs are capped with hydrogen and face each other across a gap.", "check_against_measurements": {"summary": "Barriers for holes were compared with 18 photoemission values from three groups, mostly of simple oxides on GaN. A change of insulator within one group's values was 0.63 eV off, against 1.03 eV for predicting no change, but among the metal oxides alone it was hardly better than predicting no change. Barriers for electrons failed the same check (1.6 eV off, no better than no change), and oxynitrides, the interface's own dipole and the other properties are unchecked.", "properties": {"barrier for holes": {"bar": "missed, with an error in a change of 0.63 eV, where 0.5 was allowed and predicting no change gives 1.03", "least_change_taken_as_resolved": "0.65 eV"}}, "failed": {"barrier for electrons": "an error in a change of 1.63 eV, against a bar of 0.50 and 1.60 for predicting no change"}}, "known_limit": "Against 12 measured cases on GaN and SiC, ten of this method's conduction edges were within about 0.8 eV, as often high as low. MgO's was about 3 eV too low, and that of an oxide of Al and Ti 1.5 eV too high. So a change in the barrier for electrons between insulators was no better than predicting none.", "caveats": ["By our own rule, a cell is partly crystallised if its cations' strongest Bragg peak is over half a perfect crystal's. Glassy ones have 0.15 to 0.4 of it, and some lie between.", "The hybrid's gaps of these glasses can miss those of real films by about 2 eV either way. Silica's is 9.9 eV against a measured 8.9 (Afanas'ev and Stesmans, 2000), and MgO's barriers on GaN are 2.3 eV for holes and 0.1 for electrons, against a measured 1.2 and 2.8 (Supardan and colleagues, 2019)."], "quench_ps": 13.8, "partly_crystallised": false, "strongest_bragg_peak_of_the_cations": 0.415, "barriers_ev": {"electrons": -0.13, "holes": 0.821}, "r2scan_gap_at_one_k_point_ev": 1.617, "largest_force_left_ev_angstrom": 0.027, "structure_from_learned_potential": {"lattice_angstrom": [[9.228, 5.328, 0.0], [-9.228, 5.328, 0.0], [0.0, 0.0, 43.889]], "sites_fractional": [["Si", 0.9967, 0.501, 0.6239], ["Si", 0.1596, 0.8309, 0.6262], ["Si", 0.9968, 1.0, 0.6257], ["Si", 0.1644, 0.3329, 0.625], ["Si", 0.3271, 0.6653, 0.624], ["Si", 0.3328, 0.1718, 0.6253], ["Si", 0.4968, 0.5008, 0.6229], ["Si", 0.6612, 0.8323, 0.6252], ["Si", 0.4958, 0.0008, 0.625], ["Si", 0.6633, 0.3358, 0.625], ["Si", 0.8283, 0.6659, 0.6237], ["Si", 0.8336, 0.1715, 0.6257], ["C", 0.1633, 0.6676, 0.6103], ["C", 0.3289, 0.9998, 0.6114], ["C", 0.1632, 0.1661, 0.6108], ["C", 0.3295, 0.5002, 0.6101], ["C", 0.4956, 0.8333, 0.6108], ["C", 0.4982, 0.3353, 0.6094], ["C", 0.6631, 0.6684, 0.6099], ["C", 0.8297, 0.0007, 0.6117], ["C", 0.6644, 0.1673, 0.6112], ["C", 0.8308, 0.5004, 0.6098], ["C", 0.9967, 0.834, 0.6105], ["C", 0.9988, 0.3348, 0.6103], ["Si", 0.166, 0.6671, 0.5671], ["Si", 0.3324, 0.9999, 0.5677], ["Si", 0.1659, 0.1663, 0.5675], ["Si", 0.3323, 0.4997, 0.5669], ["Si", 0.4993, 0.8335, 0.5672], ["Si", 0.4997, 0.3335, 0.5669], ["Si", 0.6663, 0.6672, 0.5669], ["Si", 0.8328, 0.0001, 0.5677], ["Si", 0.6662, 0.1667, 0.5676], ["Si", 0.8329, 0.5, 0.567], ["Si", 1.0, 0.8339, 0.5674], ["Si", 0.9996, 0.3333, 0.5672], ["C", 0.1667, 0.5, 0.5528], ["C", 0.3333, 0.8333, 0.5528], ["C", 0.1667, 1.0, 0.5528], ["C", 0.3333, 0.3333, 0.5528], ["C", 0.5, 0.6667, 0.5528], ["C", 0.5, 0.1667, 0.5528], ["C", 0.6667, 0.5, 0.5528], ["C", 0.8333, 0.8333, 0.5528], ["C", 0.6667, 1.0, 0.5528], ["C", 0.8333, 0.3333, 0.5528], ["C", 0.0, 0.6667, 0.5528], ["C", 0.0, 0.1667, 0.5528], ["Si", 0.1667, 0.5, 0.5097], ["Si", 0.3333, 0.8333, 0.5097], ["Si", 0.1667, 1.0, 0.5097], ["Si", 0.3333, 0.3333, 0.5097], ["Si", 0.5, 0.6667, 0.5097], ["Si", 0.5, 0.1667, 0.5097], ["Si", 0.6667, 0.5, 0.5097], ["Si", 0.8333, 0.8333, 0.5097], ["Si", 0.6667, 1.0, 0.5097], ["Si", 0.8333, 0.3333, 0.5097], ["Si", 0.0, 0.6667, 0.5097], ["Si", 0.0, 0.1667, 0.5097], ["C", 0.1667, 0.6667, 0.4953], ["C", 0.3333, 0.0, 0.4953], ["C", 0.1667, 0.1667, 0.4953], ["C", 0.3333, 0.5, 0.4953], ["C", 0.5, 0.8333, 0.4953], ["C", 0.5, 0.3333, 0.4953], ["C", 0.6667, 0.6667, 0.4953], ["C", 0.8333, 0.0, 0.4953], ["C", 0.6667, 0.1667, 0.4953], ["C", 0.8333, 0.5, 0.4953], ["C", 0.0, 0.8333, 0.4953], ["C", 0.0, 0.3333, 0.4953], ["Si", 0.1667, 0.6667, 0.4523], ["Si", 0.3333, 0.0, 0.4523], ["Si", 0.1667, 0.1667, 0.4523], ["Si", 0.3333, 0.5, 0.4523], ["Si", 0.5, 0.8333, 0.4523], ["Si", 0.5, 0.3333, 0.4523], ["Si", 0.6667, 0.6667, 0.4523], ["Si", 0.8333, 0.0, 0.4523], ["Si", 0.6667, 0.1667, 0.4523], ["Si", 0.8333, 0.5, 0.4523], ["Si", 0.0, 0.8333, 0.4523], ["Si", 0.0, 0.3333, 0.4523], ["C", 1.0, 0.5, 0.4381], ["C", 0.1667, 0.8333, 0.4381], ["C", 0.0, 0.0, 0.4381], ["C", 0.1667, 0.3333, 0.4381], ["C", 0.3333, 0.6667, 0.4381], ["C", 0.3333, 0.1667, 0.4381], ["C", 0.5, 0.5, 0.4381], ["C", 0.6667, 0.8333, 0.4381], ["C", 0.5, 1.0, 0.4381], ["C", 0.6667, 0.3333, 0.4381], ["C", 0.8333, 0.6667, 0.4381], ["C", 0.8333, 0.1667, 0.4381], ["Si", 1.0, 0.5, 0.3949], ["Si", 0.1667, 0.8333, 0.3949], ["Si", 0.0, 0.0, 0.3949], ["Si", 0.1667, 0.3333, 0.3949], ["Si", 0.3333, 0.6667, 0.3949], ["Si", 0.3333, 0.1667, 0.3949], ["Si", 0.5, 0.5, 0.3949], ["Si", 0.6667, 0.8333, 0.3949], ["Si", 0.5, 1.0, 0.3949], ["Si", 0.6667, 0.3333, 0.3949], ["Si", 0.8333, 0.6667, 0.3949], ["Si", 0.8333, 0.1667, 0.3949], ["C", 0.1667, 0.6667, 0.3805], ["C", 0.3333, 0.0, 0.3805], ["C", 0.1667, 0.1667, 0.3805], ["C", 0.3333, 0.5, 0.3805], ["C", 0.5, 0.8333, 0.3805], ["C", 0.5, 0.3333, 0.3805], ["C", 0.6667, 0.6667, 0.3805], ["C", 0.8333, 0.0, 0.3805], ["C", 0.6667, 0.1667, 0.3805], ["C", 0.8333, 0.5, 0.3805], ["C", 0.0, 0.8333, 0.3805], ["C", 0.0, 0.3333, 0.3805], ["H", 0.1667, 0.6667, 0.3562], ["H", 0.3333, 0.0, 0.3562], ["H", 0.1667, 0.1667, 0.3562], ["H", 0.3333, 0.5, 0.3562], ["H", 0.5, 0.8333, 0.3562], ["H", 0.5, 0.3333, 0.3562], ["H", 0.6667, 0.6667, 0.3562], ["H", 0.8333, 0.0, 0.3562], ["H", 0.6667, 0.1667, 0.3562], ["H", 0.8333, 0.5, 0.3562], ["H", 0.0, 0.8333, 0.3562], ["H", 0.0, 0.3333, 0.3562], ["Si", 0.0033, 0.5056, 0.9984], ["Si", 0.1695, 0.8379, 0.9993], ["Si", 0.0066, 0.0052, 0.9981], ["Si", 0.1741, 0.3374, 0.9995], ["Si", 0.3392, 0.6725, 0.0015], ["Si", 0.3378, 0.1703, 0.9994], ["Si", 0.5033, 0.5037, 0.9994], ["Si", 0.6672, 0.8355, 0.0008], ["Si", 0.5001, 0.0008, 0.9999], ["Si", 0.6708, 0.3406, 0.9988], ["Si", 0.8351, 0.6702, 0.9985], ["Si", 0.8374, 0.1701, 0.0076], ["C", 0.1686, 0.6703, 0.0139], ["C", 0.3354, 0.0034, 0.0141], ["C", 0.1712, 0.17, 0.0139], ["C", 0.3371, 0.5036, 0.0148], ["C", 0.5037, 0.8388, 0.0152], ["C", 0.5035, 0.3357, 0.0139], ["C", 0.6695, 0.6698, 0.0145], ["C", 0.8374, 0.0027, 0.0139], ["C", 0.669, 0.1708, 0.013], ["C", 0.8364, 0.5033, 0.0134], ["C", 0.002, 0.8366, 0.0135], ["C", 0.0046, 0.3382, 0.0138], ["Si", 0.1664, 0.6675, 0.0571], ["Si", 0.3329, 0.0002, 0.0572], ["Si", 0.1681, 0.1671, 0.057], ["Si", 0.3344, 0.5004, 0.0574], ["Si", 0.5001, 0.8337, 0.0578], ["Si", 0.5005, 0.334, 0.057], ["Si", 0.667, 0.6667, 0.0572], ["Si", 0.8343, 0.9997, 0.058], ["Si", 0.6663, 0.1676, 0.0578], ["Si", 0.8338, 0.5012, 0.0568], ["Si", 0.0005, 0.8339, 0.0567], ["Si", 0.0015, 0.335, 0.0579], ["C", 0.1667, 0.5, 0.0716], ["C", 0.3333, 0.8333, 0.0716], ["C", 0.1667, 1.0, 0.0716], ["C", 0.3333, 0.3333, 0.0716], ["C", 0.5, 0.6667, 0.0716], ["C", 0.5, 0.1667, 0.0716], ["C", 0.6667, 0.5, 0.0716], ["C", 0.8333, 0.8333, 0.0716], ["C", 0.6667, 1.0, 0.0716], ["C", 0.8333, 0.3333, 0.0716], ["C", 0.0, 0.6667, 0.0716], ["C", 0.0, 0.1667, 0.0716], ["Si", 0.1667, 0.5, 0.1147], ["Si", 0.3333, 0.8333, 0.1147], ["Si", 0.1667, 1.0, 0.1147], ["Si", 0.3333, 0.3333, 0.1147], ["Si", 0.5, 0.6667, 0.1147], ["Si", 0.5, 0.1667, 0.1147], ["Si", 0.6667, 0.5, 0.1147], ["Si", 0.8333, 0.8333, 0.1147], ["Si", 0.6667, 1.0, 0.1147], ["Si", 0.8333, 0.3333, 0.1147], ["Si", 0.0, 0.6667, 0.1147], ["Si", 0.0, 0.1667, 0.1147], ["C", 0.1667, 0.6667, 0.1291], ["C", 0.3333, 0.0, 0.1291], ["C", 0.1667, 0.1667, 0.1291], ["C", 0.3333, 0.5, 0.1291], ["C", 0.5, 0.8333, 0.1291], ["C", 0.5, 0.3333, 0.1291], ["C", 0.6667, 0.6667, 0.1291], ["C", 0.8333, 0.0, 0.1291], ["C", 0.6667, 0.1667, 0.1291], ["C", 0.8333, 0.5, 0.1291], ["C", 0.0, 0.8333, 0.1291], ["C", 0.0, 0.3333, 0.1291], ["Si", 0.1667, 0.6667, 0.1721], ["Si", 0.3333, 0.0, 0.1721], ["Si", 0.1667, 0.1667, 0.1721], ["Si", 0.3333, 0.5, 0.1721], ["Si", 0.5, 0.8333, 0.1721], ["Si", 0.5, 0.3333, 0.1721], ["Si", 0.6667, 0.6667, 0.1721], ["Si", 0.8333, 0.0, 0.1721], ["Si", 0.6667, 0.1667, 0.1721], ["Si", 0.8333, 0.5, 0.1721], ["Si", 0.0, 0.8333, 0.1721], ["Si", 0.0, 0.3333, 0.1721], ["C", 1.0, 0.5, 0.1863], ["C", 0.1667, 0.8333, 0.1863], ["C", 0.0, 0.0, 0.1863], ["C", 0.1667, 0.3333, 0.1863], ["C", 0.3333, 0.6667, 0.1863], ["C", 0.3333, 0.1667, 0.1863], ["C", 0.5, 0.5, 0.1863], ["C", 0.6667, 0.8333, 0.1863], ["C", 0.5, 1.0, 0.1863], ["C", 0.6667, 0.3333, 0.1863], ["C", 0.8333, 0.6667, 0.1863], ["C", 0.8333, 0.1667, 0.1863], ["Si", 1.0, 0.5, 0.2295], ["Si", 0.1667, 0.8333, 0.2295], ["Si", 0.0, 0.0, 0.2295], ["Si", 0.1667, 0.3333, 0.2295], ["Si", 0.3333, 0.6667, 0.2295], ["Si", 0.3333, 0.1667, 0.2295], ["Si", 0.5, 0.5, 0.2295], ["Si", 0.6667, 0.8333, 0.2295], ["Si", 0.5, 1.0, 0.2295], ["Si", 0.6667, 0.3333, 0.2295], ["Si", 0.8333, 0.6667, 0.2295], ["Si", 0.8333, 0.1667, 0.2295], ["C", 0.1667, 0.6667, 0.2438], ["C", 0.3333, 0.0, 0.2438], ["C", 0.1667, 0.1667, 0.2438], ["C", 0.3333, 0.5, 0.2438], ["C", 0.5, 0.8333, 0.2438], ["C", 0.5, 0.3333, 0.2438], ["C", 0.6667, 0.6667, 0.2438], ["C", 0.8333, 0.0, 0.2438], ["C", 0.6667, 0.1667, 0.2438], ["C", 0.8333, 0.5, 0.2438], ["C", 0.0, 0.8333, 0.2438], ["C", 0.0, 0.3333, 0.2438], ["H", 0.1667, 0.6667, 0.2682], ["H", 0.3333, 0.0, 0.2682], ["H", 0.1667, 0.1667, 0.2682], ["H", 0.3333, 0.5, 0.2682], ["H", 0.5, 0.8333, 0.2682], ["H", 0.5, 0.3333, 0.2682], ["H", 0.6667, 0.6667, 0.2682], ["H", 0.8333, 0.0, 0.2682], ["H", 0.6667, 0.1667, 0.2682], ["H", 0.8333, 0.5, 0.2682], ["H", 0.0, 0.8333, 0.2682], ["H", 0.0, 0.3333, 0.2682], ["O", 0.8149, 0.7583, 0.7258], ["O", 0.3443, 0.6786, 0.9645], ["O", 0.1288, 0.9779, 0.717], ["Zr", 0.8263, 0.3748, 0.6937], ["O", 0.8079, 0.0016, 0.7882], ["O", 0.9899, 0.9947, 0.6638], ["N", 0.1485, 0.8209, 0.6661], ["O", 0.1767, 0.8513, 0.9613], ["O", 0.5689, 0.046, 0.7798], ["O", 0.6328, 0.4315, 0.7783], ["Zr", 0.1802, 0.2558, 0.8088], ["Zr", 0.6726, 0.0152, 0.691], ["O", 0.6952, 0.4173, 0.7225], ["O", 0.2105, 0.6057, 0.7841], ["Zr", 0.3771, 0.4951, 0.7553], ["O", 0.5126, 0.1716, 0.906], ["Hf", 0.5286, 0.353, 0.8182], ["Hf", 0.5112, 0.3561, 0.6905], ["O", 0.4931, 0.9968, 0.6635], ["N", 0.2941, 0.5956, 0.726], ["O", 0.8437, 0.0301, 0.7183], ["N", 0.4169, 0.1773, 0.7234], ["Hf", 0.4236, 0.028, 0.8154], ["O", 0.208, 0.5149, 0.8945], ["Zr", 0.012, 0.2071, 0.6939], ["Zr", 0.1656, 0.988, 0.8606], ["N", 0.6282, 0.2361, 0.8308], ["O", 0.6691, 0.5129, 0.9091], ["N", 0.1794, 0.0086, 0.9066], ["Zr", 0.3824, 0.4805, 0.8704], ["N", 0.1757, 0.3433, 0.961], ["O", 0.0397, 0.5276, 0.8413], ["Zr", 0.9044, 0.8993, 0.8115], ["N", 0.8265, 0.8276, 0.9038], ["O", 0.3477, 0.1746, 0.9608], ["Zr", 0.2407, 0.0957, 0.7527], ["O", 0.1068, 0.037, 0.7927], ["N", 0.0024, 0.2007, 0.9031], ["Zr", 0.8042, 0.5933, 0.7536], ["O", 0.2519, 0.8715, 0.8423], ["Hf", 0.6508, 0.6864, 0.9361], ["O", 0.4204, 0.6684, 0.8458], ["Zr", 0.1578, 0.64, 0.6953], ["O", 0.8325, 0.3537, 0.8944], ["Zr", 0.1952, 0.521, 0.9399], ["O", 0.738, 0.8214, 0.8449], ["Zr", 0.118, 0.6933, 0.8137], ["O", 0.0213, 0.2945, 0.7954], ["O", 0.2169, 0.2707, 0.7566], ["Zr", 0.472, 0.6478, 0.6923], ["O", 0.9752, 0.6151, 0.7783], ["N", 0.5114, 0.7192, 0.774], ["Hf", 0.5033, 0.3461, 0.9325], ["O", 0.664, 0.9974, 0.8955], ["N", 0.6675, 0.3485, 0.6635], ["Zr", 0.0229, 0.3737, 0.8706], ["O", 0.9728, 0.7787, 0.8405], ["O", 0.3177, 0.6561, 0.6623], ["O", 0.2957, 0.84, 0.718], ["N", 0.3871, 0.4373, 0.8047], ["N", 0.0092, 0.3719, 0.7176], ["Zr", 0.8511, 0.4965, 0.9304], ["Hf", 0.5953, 0.2364, 0.7536], ["Zr", 0.7757, 0.1743, 0.8029], ["O", 0.3391, 0.8312, 0.905], ["O", 0.0214, 0.0534, 0.8481], ["O", 0.6701, 0.166, 0.7166], ["O", 0.6653, 0.8364, 0.964], ["O", 0.5052, 0.6605, 0.9017], ["O", 0.8231, 0.6715, 0.6607], ["O", 0.9988, 0.504, 0.6616], ["Hf", 0.0201, 0.4347, 0.7628], ["O", 0.16, 0.3274, 0.6623], ["Hf", 0.7946, 0.6718, 0.8719], ["O", 0.4927, 0.0041, 0.9632], ["Hf", 0.6587, 0.1754, 0.8735], ["N", 0.511, 0.5021, 0.9607], ["O", 0.333, 0.1614, 0.8393], ["Zr", 0.3545, 0.9884, 0.9306], ["N", 0.008, 0.5043, 0.959], ["Zr", 0.9982, 0.8438, 0.9329], ["O", 0.9686, 0.6218, 0.7146], ["N", 0.8356, 0.6696, 0.9592], ["Hf", 0.4804, 0.8193, 0.8795], ["Zr", 0.3211, 0.0128, 0.6882], ["O", 0.8438, 0.1806, 0.8504], ["O", 0.9527, 0.663, 0.9008], ["Zr", 0.5655, 0.6638, 0.8145], ["Zr", 0.8607, 0.0214, 0.8816], ["O", 0.4928, 0.5062, 0.6607], ["O", 0.6414, 0.8264, 0.6632], ["N", 0.5917, 0.5202, 0.8498], ["N", 0.3467, 0.1863, 0.6639], ["O", 0.5332, 0.9738, 0.8465], ["O", 0.2779, 0.8786, 0.7838], ["N", 0.8083, 0.3207, 0.7712], ["N", 0.7701, 0.7303, 0.7849], ["N", 0.5048, 0.5157, 0.7208], ["Zr", 0.722, 0.855, 0.7518], ["Zr", 0.369, 0.7841, 0.7557], ["O", 0.1849, 0.3461, 0.8504], ["O", 0.4161, 0.1767, 0.7845], ["O", 0.6729, 0.3459, 0.9607], ["O", 0.5606, 0.8377, 0.7204], ["Zr", 0.9632, 0.8141, 0.6898], ["Hf", 0.1435, 0.1826, 0.9301], ["N", 0.8434, 0.1828, 0.6658], ["O", 0.3434, 0.335, 0.9056], ["N", 0.0138, 0.0125, 0.9596]]}, "structure_after_r2scan": {"lattice_angstrom": [[9.228, 5.328, 0.0], [-9.228, 5.328, 0.0], [0.0, 0.0, 43.889]], "sites_fractional": [["Si", 0.9966, 0.4983, 0.6236], ["Si", 0.1593, 0.8278, 0.626], ["Si", 0.9967, 0.9974, 0.6255], ["Si", 0.1638, 0.3302, 0.6248], ["Si", 0.3275, 0.663, 0.6238], ["Si", 0.3327, 0.1689, 0.6253], ["Si", 0.4963, 0.4978, 0.6228], ["Si", 0.6604, 0.8291, 0.6247], ["Si", 0.4962, 0.9982, 0.6246], ["Si", 0.6638, 0.3337, 0.6248], ["Si", 0.8281, 0.6642, 0.6234], ["Si", 0.8334, 0.1686, 0.6255], ["C", 0.1633, 0.665, 0.6102], ["C", 0.3291, 0.9974, 0.6113], ["C", 0.1634, 0.1641, 0.6107], ["C", 0.3293, 0.4979, 0.61], ["C", 0.4954, 0.8311, 0.6104], ["C", 0.4981, 0.3331, 0.6094], ["C", 0.6625, 0.6656, 0.6097], ["C", 0.8295, 0.9983, 0.6116], ["C", 0.6644, 0.1651, 0.611], ["C", 0.8312, 0.499, 0.6097], ["C", 0.9967, 0.832, 0.6102], ["C", 0.9984, 0.3325, 0.6102], ["Si", 0.1661, 0.6667, 0.5671], ["Si", 0.3322, 0.9993, 0.5677], ["Si", 0.1661, 0.1659, 0.5675], ["Si", 0.3322, 0.4992, 0.567], ["Si", 0.4991, 0.833, 0.5672], ["Si", 0.4997, 0.3331, 0.5669], ["Si", 0.666, 0.6667, 0.5668], ["Si", 0.8327, 0.9997, 0.5677], ["Si", 0.6664, 0.1664, 0.5676], ["Si", 0.8329, 0.4997, 0.567], ["Si", 0.0, 0.8335, 0.5673], ["Si", 0.9995, 0.3328, 0.5672], ["C", 0.1667, 0.5, 0.5528], ["C", 0.3333, 0.8333, 0.5528], ["C", 0.1667, 1.0, 0.5528], ["C", 0.3333, 0.3333, 0.5528], ["C", 0.5, 0.6667, 0.5528], ["C", 0.5, 0.1667, 0.5528], ["C", 0.6667, 0.5, 0.5528], ["C", 0.8333, 0.8333, 0.5528], ["C", 0.6667, 1.0, 0.5528], ["C", 0.8333, 0.3333, 0.5528], ["C", 0.0, 0.6667, 0.5528], ["C", 0.0, 0.1667, 0.5528], ["Si", 0.1667, 0.5, 0.5097], ["Si", 0.3333, 0.8333, 0.5097], ["Si", 0.1667, 1.0, 0.5097], ["Si", 0.3333, 0.3333, 0.5097], ["Si", 0.5, 0.6667, 0.5097], ["Si", 0.5, 0.1667, 0.5097], ["Si", 0.6667, 0.5, 0.5097], ["Si", 0.8333, 0.8333, 0.5097], ["Si", 0.6667, 1.0, 0.5097], ["Si", 0.8333, 0.3333, 0.5097], ["Si", 0.0, 0.6667, 0.5097], ["Si", 0.0, 0.1667, 0.5097], ["C", 0.1667, 0.6667, 0.4953], ["C", 0.3333, 0.0, 0.4953], ["C", 0.1667, 0.1667, 0.4953], ["C", 0.3333, 0.5, 0.4953], ["C", 0.5, 0.8333, 0.4953], ["C", 0.5, 0.3333, 0.4953], ["C", 0.6667, 0.6667, 0.4953], ["C", 0.8333, 0.0, 0.4953], ["C", 0.6667, 0.1667, 0.4953], ["C", 0.8333, 0.5, 0.4953], ["C", 0.0, 0.8333, 0.4953], ["C", 0.0, 0.3333, 0.4953], ["Si", 0.1667, 0.6667, 0.4523], ["Si", 0.3333, 0.0, 0.4523], ["Si", 0.1667, 0.1667, 0.4523], ["Si", 0.3333, 0.5, 0.4523], ["Si", 0.5, 0.8333, 0.4523], ["Si", 0.5, 0.3333, 0.4523], ["Si", 0.6667, 0.6667, 0.4523], ["Si", 0.8333, 0.0, 0.4523], ["Si", 0.6667, 0.1667, 0.4523], ["Si", 0.8333, 0.5, 0.4523], ["Si", 0.0, 0.8333, 0.4523], ["Si", 0.0, 0.3333, 0.4523], ["C", 1.0, 0.5, 0.4381], ["C", 0.1667, 0.8333, 0.4381], ["C", 0.0, 0.0, 0.4381], ["C", 0.1667, 0.3333, 0.4381], ["C", 0.3333, 0.6667, 0.4381], ["C", 0.3333, 0.1667, 0.4381], ["C", 0.5, 0.5, 0.4381], ["C", 0.6667, 0.8333, 0.4381], ["C", 0.5, 1.0, 0.4381], ["C", 0.6667, 0.3333, 0.4381], ["C", 0.8333, 0.6667, 0.4381], ["C", 0.8333, 0.1667, 0.4381], ["Si", 1.0, 0.5, 0.3949], ["Si", 0.1667, 0.8333, 0.3949], ["Si", 0.0, 0.0, 0.3949], ["Si", 0.1667, 0.3333, 0.3949], ["Si", 0.3333, 0.6667, 0.3949], ["Si", 0.3333, 0.1667, 0.3949], ["Si", 0.5, 0.5, 0.3949], ["Si", 0.6667, 0.8333, 0.3949], ["Si", 0.5, 1.0, 0.3949], ["Si", 0.6667, 0.3333, 0.3949], ["Si", 0.8333, 0.6667, 0.3949], ["Si", 0.8333, 0.1667, 0.3949], ["C", 0.1667, 0.6667, 0.3805], ["C", 0.3333, 0.0, 0.3805], ["C", 0.1667, 0.1667, 0.3805], ["C", 0.3333, 0.5, 0.3805], ["C", 0.5, 0.8333, 0.3805], ["C", 0.5, 0.3333, 0.3805], ["C", 0.6667, 0.6667, 0.3805], ["C", 0.8333, 0.0, 0.3805], ["C", 0.6667, 0.1667, 0.3805], ["C", 0.8333, 0.5, 0.3805], ["C", 0.0, 0.8333, 0.3805], ["C", 0.0, 0.3333, 0.3805], ["H", 0.1667, 0.6667, 0.3562], ["H", 0.3333, 0.0, 0.3562], ["H", 0.1667, 0.1667, 0.3562], ["H", 0.3333, 0.5, 0.3562], ["H", 0.5, 0.8333, 0.3562], ["H", 0.5, 0.3333, 0.3562], ["H", 0.6667, 0.6667, 0.3562], ["H", 0.8333, 0.0, 0.3562], ["H", 0.6667, 0.1667, 0.3562], ["H", 0.8333, 0.5, 0.3562], ["H", 0.0, 0.8333, 0.3562], ["H", 0.0, 0.3333, 0.3562], ["Si", 0.0033, 0.5027, 0.9984], ["Si", 0.1697, 0.8351, 0.9994], ["Si", 0.0061, 0.0024, 0.9978], ["Si", 0.1731, 0.3348, 0.9992], ["Si", 0.3388, 0.6699, 0.0013], ["Si", 0.3373, 0.1673, 0.9994], ["Si", 0.5026, 0.5007, 0.9989], ["Si", 0.6668, 0.8332, 0.0004], ["Si", 0.5003, 0.9986, 0.0], ["Si", 0.6707, 0.3373, 0.9989], ["Si", 0.8351, 0.6672, 0.9982], ["Si", 0.8367, 0.1677, 0.0072], ["C", 0.1689, 0.6682, 0.014], ["C", 0.3353, 0.0011, 0.0142], ["C", 0.1709, 0.1678, 0.0137], ["C", 0.3366, 0.5014, 0.0146], ["C", 0.5036, 0.8363, 0.0151], ["C", 0.5032, 0.3333, 0.0138], ["C", 0.6693, 0.6676, 0.0142], ["C", 0.8368, 0.0005, 0.0137], ["C", 0.6688, 0.1685, 0.0134], ["C", 0.8363, 0.5009, 0.0135], ["C", 0.0022, 0.8342, 0.0134], ["C", 0.0041, 0.3355, 0.0138], ["Si", 0.1663, 0.667, 0.057], ["Si", 0.3328, 0.9998, 0.0571], ["Si", 0.168, 0.1667, 0.0568], ["Si", 0.3344, 0.4999, 0.0572], ["Si", 0.5, 0.8332, 0.0576], ["Si", 0.5005, 0.3336, 0.0569], ["Si", 0.6668, 0.6662, 0.0569], ["Si", 0.8342, 0.9994, 0.0578], ["Si", 0.6664, 0.1671, 0.0578], ["Si", 0.8338, 0.5007, 0.0567], ["Si", 0.0004, 0.8334, 0.0566], ["Si", 0.0012, 0.3343, 0.0578], ["C", 0.1667, 0.5, 0.0716], ["C", 0.3333, 0.8333, 0.0716], ["C", 0.1667, 1.0, 0.0716], ["C", 0.3333, 0.3333, 0.0716], ["C", 0.5, 0.6667, 0.0716], ["C", 0.5, 0.1667, 0.0716], ["C", 0.6667, 0.5, 0.0716], ["C", 0.8333, 0.8333, 0.0716], ["C", 0.6667, 1.0, 0.0716], ["C", 0.8333, 0.3333, 0.0716], ["C", 0.0, 0.6667, 0.0716], ["C", 0.0, 0.1667, 0.0716], ["Si", 0.1667, 0.5, 0.1147], ["Si", 0.3333, 0.8333, 0.1147], ["Si", 0.1667, 1.0, 0.1147], ["Si", 0.3333, 0.3333, 0.1147], ["Si", 0.5, 0.6667, 0.1147], ["Si", 0.5, 0.1667, 0.1147], ["Si", 0.6667, 0.5, 0.1147], ["Si", 0.8333, 0.8333, 0.1147], ["Si", 0.6667, 1.0, 0.1147], ["Si", 0.8333, 0.3333, 0.1147], ["Si", 0.0, 0.6667, 0.1147], ["Si", 0.0, 0.1667, 0.1147], ["C", 0.1667, 0.6667, 0.1291], ["C", 0.3333, 0.0, 0.1291], ["C", 0.1667, 0.1667, 0.1291], ["C", 0.3333, 0.5, 0.1291], ["C", 0.5, 0.8333, 0.1291], ["C", 0.5, 0.3333, 0.1291], ["C", 0.6667, 0.6667, 0.1291], ["C", 0.8333, 0.0, 0.1291], ["C", 0.6667, 0.1667, 0.1291], ["C", 0.8333, 0.5, 0.1291], ["C", 0.0, 0.8333, 0.1291], ["C", 0.0, 0.3333, 0.1291], ["Si", 0.1667, 0.6667, 0.1721], ["Si", 0.3333, 0.0, 0.1721], ["Si", 0.1667, 0.1667, 0.1721], ["Si", 0.3333, 0.5, 0.1721], ["Si", 0.5, 0.8333, 0.1721], ["Si", 0.5, 0.3333, 0.1721], ["Si", 0.6667, 0.6667, 0.1721], ["Si", 0.8333, 0.0, 0.1721], ["Si", 0.6667, 0.1667, 0.1721], ["Si", 0.8333, 0.5, 0.1721], ["Si", 0.0, 0.8333, 0.1721], ["Si", 0.0, 0.3333, 0.1721], ["C", 1.0, 0.5, 0.1863], ["C", 0.1667, 0.8333, 0.1863], ["C", 0.0, 0.0, 0.1863], ["C", 0.1667, 0.3333, 0.1863], ["C", 0.3333, 0.6667, 0.1863], ["C", 0.3333, 0.1667, 0.1863], ["C", 0.5, 0.5, 0.1863], ["C", 0.6667, 0.8333, 0.1863], ["C", 0.5, 1.0, 0.1863], ["C", 0.6667, 0.3333, 0.1863], ["C", 0.8333, 0.6667, 0.1863], ["C", 0.8333, 0.1667, 0.1863], ["Si", 1.0, 0.5, 0.2295], ["Si", 0.1667, 0.8333, 0.2295], ["Si", 0.0, 0.0, 0.2295], ["Si", 0.1667, 0.3333, 0.2295], ["Si", 0.3333, 0.6667, 0.2295], ["Si", 0.3333, 0.1667, 0.2295], ["Si", 0.5, 0.5, 0.2295], ["Si", 0.6667, 0.8333, 0.2295], ["Si", 0.5, 1.0, 0.2295], ["Si", 0.6667, 0.3333, 0.2295], ["Si", 0.8333, 0.6667, 0.2295], ["Si", 0.8333, 0.1667, 0.2295], ["C", 0.1667, 0.6667, 0.2438], ["C", 0.3333, 0.0, 0.2438], ["C", 0.1667, 0.1667, 0.2438], ["C", 0.3333, 0.5, 0.2438], ["C", 0.5, 0.8333, 0.2438], ["C", 0.5, 0.3333, 0.2438], ["C", 0.6667, 0.6667, 0.2438], ["C", 0.8333, 0.0, 0.2438], ["C", 0.6667, 0.1667, 0.2438], ["C", 0.8333, 0.5, 0.2438], ["C", 0.0, 0.8333, 0.2438], ["C", 0.0, 0.3333, 0.2438], ["H", 0.1667, 0.6667, 0.2682], ["H", 0.3333, 0.0, 0.2682], ["H", 0.1667, 0.1667, 0.2682], ["H", 0.3333, 0.5, 0.2682], ["H", 0.5, 0.8333, 0.2682], ["H", 0.5, 0.3333, 0.2682], ["H", 0.6667, 0.6667, 0.2682], ["H", 0.8333, 0.0, 0.2682], ["H", 0.6667, 0.1667, 0.2682], ["H", 0.8333, 0.5, 0.2682], ["H", 0.0, 0.8333, 0.2682], ["H", 0.0, 0.3333, 0.2682], ["O", 0.8141, 0.7475, 0.7255], ["O", 0.3438, 0.6748, 0.9642], ["O", 0.1287, 0.9708, 0.7166], ["Zr", 0.8265, 0.3677, 0.6933], ["O", 0.8074, 0.9859, 0.7879], ["O", 0.991, 0.9907, 0.6634], ["N", 0.1483, 0.8157, 0.6657], ["O", 0.1766, 0.8452, 0.9615], ["O", 0.5649, 0.0279, 0.7796], ["O", 0.6374, 0.4173, 0.7788], ["Zr", 0.1806, 0.2412, 0.8094], ["Zr", 0.6714, 0.0066, 0.6907], ["O", 0.6943, 0.4066, 0.7227], ["O", 0.2098, 0.5919, 0.7831], ["Zr", 0.3728, 0.4836, 0.7546], ["O", 0.5121, 0.1623, 0.9062], ["Hf", 0.5304, 0.3395, 0.8183], ["Hf", 0.5113, 0.3487, 0.6905], ["O", 0.4944, 0.9926, 0.663], ["N", 0.2947, 0.586, 0.7249], ["O", 0.8431, 0.0188, 0.7173], ["N", 0.4177, 0.1675, 0.7231], ["Hf", 0.4204, 0.013, 0.8153], ["O", 0.2039, 0.5045, 0.8943], ["Zr", 0.0116, 0.1996, 0.6936], ["Zr", 0.1642, 0.9738, 0.861], ["N", 0.6264, 0.2202, 0.8309], ["O", 0.6682, 0.5027, 0.9092], ["N", 0.1791, 0.9995, 0.907], ["Zr", 0.3818, 0.4697, 0.8705], ["N", 0.175, 0.3408, 0.9605], ["O", 0.0364, 0.5093, 0.8397], ["Zr", 0.9044, 0.8835, 0.811], ["N", 0.8251, 0.8156, 0.9035], ["O", 0.3465, 0.1687, 0.9608], ["Zr", 0.241, 0.0855, 0.7525], ["O", 0.1062, 0.0226, 0.7924], ["N", 0.9998, 0.1864, 0.9026], ["Zr", 0.8041, 0.5821, 0.7533], ["O", 0.2491, 0.857, 0.842], ["Hf", 0.651, 0.6808, 0.9363], ["O", 0.4188, 0.6562, 0.8458], ["Zr", 0.1568, 0.632, 0.6951], ["O", 0.8328, 0.3451, 0.8942], ["Zr", 0.1958, 0.5187, 0.9396], ["O", 0.7391, 0.8076, 0.8446], ["Zr", 0.1161, 0.6782, 0.813], ["O", 0.0213, 0.2782, 0.7958], ["O", 0.2146, 0.2586, 0.7561], ["Zr", 0.4717, 0.6406, 0.6918], ["O", 0.9714, 0.5952, 0.7777], ["N", 0.5107, 0.7067, 0.7733], ["Hf", 0.5028, 0.3379, 0.9327], ["O", 0.6609, 0.9836, 0.8952], ["N", 0.6687, 0.3447, 0.6634], ["Zr", 0.0216, 0.3609, 0.8703], ["O", 0.9693, 0.7608, 0.84], ["O", 0.3186, 0.6532, 0.662], ["O", 0.2958, 0.8311, 0.7177], ["N", 0.3875, 0.4249, 0.8043], ["N", 0.0079, 0.365, 0.7174], ["Zr", 0.8501, 0.4873, 0.9303], ["Hf", 0.5958, 0.2239, 0.7535], ["Zr", 0.7724, 0.1548, 0.8032], ["O", 0.336, 0.8223, 0.9052], ["O", 0.0209, 0.0387, 0.8476], ["O", 0.6703, 0.1578, 0.716], ["O", 0.6661, 0.8321, 0.9636], ["O", 0.5029, 0.6508, 0.902], ["O", 0.8229, 0.6703, 0.6603], ["O", 0.9979, 0.4984, 0.6613], ["Hf", 0.017, 0.4168, 0.7634], ["O", 0.1575, 0.3224, 0.6621], ["Hf", 0.7931, 0.6595, 0.8715], ["O", 0.4951, 0.0019, 0.9634], ["Hf", 0.659, 0.164, 0.874], ["N", 0.5095, 0.4955, 0.9602], ["O", 0.33, 0.1464, 0.8389], ["Zr", 0.3549, 0.9809, 0.9309], ["N", 0.009, 0.5002, 0.959], ["Zr", 0.9981, 0.8367, 0.9332], ["O", 0.9676, 0.6152, 0.7135], ["N", 0.8342, 0.6629, 0.9589], ["Hf", 0.4758, 0.8074, 0.8796], ["Zr", 0.3212, 0.005, 0.6879], ["O", 0.8418, 0.1666, 0.8508], ["O", 0.9528, 0.654, 0.901], ["Zr", 0.5621, 0.6505, 0.8142], ["Zr", 0.8581, 0.0072, 0.8811], ["O", 0.4915, 0.4988, 0.6605], ["O", 0.6399, 0.8209, 0.6626], ["N", 0.5896, 0.5085, 0.8497], ["N", 0.3473, 0.1799, 0.6639], ["O", 0.5316, 0.9602, 0.8463], ["O", 0.2754, 0.8636, 0.7838], ["N", 0.806, 0.298, 0.7713], ["N", 0.7673, 0.7164, 0.7842], ["N", 0.5031, 0.5068, 0.7204], ["Zr", 0.7215, 0.8434, 0.7512], ["Zr", 0.3702, 0.7756, 0.7554], ["O", 0.1856, 0.3341, 0.8506], ["O", 0.4166, 0.1634, 0.7843], ["O", 0.6729, 0.3394, 0.9608], ["O", 0.5589, 0.8303, 0.7202], ["Zr", 0.9627, 0.8087, 0.6897], ["Hf", 0.1429, 0.1776, 0.9303], ["N", 0.8422, 0.1777, 0.6657], ["O", 0.3424, 0.3243, 0.9057], ["N", 0.0139, 0.0064, 0.9593]]}, "definitions": "The barrier for holes is the channel's valence edge less the insulator's, and that for electrons is the insulator's conduction edge less the channel's. By our own rule, the glass's valence edge passes over one filled level for every 20 anions, which in oxides usually puts it 0.2 to 0.7 eV under the highest, and with nitrogen can put it further. Its conduction edge passes over up to as many empty levels that are spread over fewer than ten atoms.", "run_times": ["r²SCAN and HSE06 on the channel's crystal (8 atoms): 8 s on 16 vCPUs (Intel Xeon).", "melt, quench and vibrations of the glass with PET-MAD, 6 runs (101 atoms): 1,932 to 2,300 s each on 4 vCPUs (AMD EPYC).", "r²SCAN relaxation of the glass in the DFT code, 6 runs (101 atoms): 90 to 422 s each on 16 vCPUs (AMD EPYC, Intel Xeon).", "levels of the glass in the DFT code, once with HSE06 and twice with dielectric-dependent PBE0, 6 runs (101 atoms): 323 to 860 s each on 16 vCPUs (AMD EPYC, Intel Xeon).", "melt and quench of the insulator on the channel with PET-MAD, 10 runs (277 atoms): 632 to 1,728 s each on 16 vCPUs (AMD EPYC, Intel Xeon).", "r²SCAN relaxation of the stack in the DFT code, 10 runs (373 atoms): 204 to 708 s each on 16 vCPUs (AMD EPYC, Intel Xeon)."]}